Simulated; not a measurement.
{"formula": "C16H17NO2S", "space_group": "P2_1", "property": "band gap under pressure", "method": {"name": "r²SCAN+rVV10, from cells of slightly less and more volume with the shape and atoms relaxed, at 0 K", "program": "dft", "known_error": "In our tests of r²SCAN on nine mostly stiff crystals without moments, the gap's dE/d ln V was on average 1.0 eV from the measured one and its dE/dP 7 meV per GPa, though a soft crystal's error per GPa can be many times that."}, "notes": ["Its molecules, chains or layers are only weakly bound to one another, so the modulus, and any slope per GPa, is rough.", "The remaining notes are on the crystal's structure and ground state.", "In a crystal of molecules, the gap in r²SCAN+rVV10 was typically 35 to 45% narrower than by G₀W₀ in our tests."], "caution": "Some of these results are doubtful; see the notes after them.", "structure": {"cell": {"a": 7.115, "b": 12.45, "c": 7.988, "beta": 102.8}, "sites": [["C", "2a", 0.0004, 0, 0.363], ["C", "2a", 0.0204, 0.2083, 0.9916], ["C", "2a", 0.0356, 0.5552, 0.4957], ["C", "2a", 0.0519, 0.0204, 0.6677], ["C", "2a", 0.1012, 0.2259, 0.1755], ["C", "2a", 0.1204, 0.9105, 0.3839], ["C", "2a", 0.1779, 0.9329, 0.6927], ["C", "2a", 0.2076, 0.8774, 0.5487], ["C", "2a", 0.2829, 0.9026, 0.8702], ["C", "2a", 0.3071, 0.2593, 0.2436], ["C", "2a", 0.3379, 0.3033, 0.555], ["C", "2a", 0.3726, 0.2318, 0.4308], ["C", "2a", 0.3946, 0.2789, 0.7287], ["C", "2a", 0.4652, 0.1348, 0.4831], ["C", "2a", 0.4769, 0.6104, 0.3431], ["C", "2a", 0.4872, 0.1819, 0.78], ["H", "2a", -0.0006, 0.2513, 0.2508], ["H", "2a", 0.0227, 0.0612, 0.7788], ["H", "2a", 0.1121, 0.2179, 0.9009], ["H", "2a", 0.1324, 0.7228, 0.0567], ["H", "2a", 0.1328, 0.6232, 0.5142], ["H", "2a", 0.1459, 0.8678, 0.2728], ["H", "2a", 0.1961, 0.9202, 0.9636], ["H", "2a", 0.267, 0.3792, 0.5146], ["H", "2a", 0.3018, 0.808, 0.5655], ["H", "2a", 0.3156, 0.346, 0.2242], ["H", "2a", 0.3231, 0.8179, 0.8779], ["H", "2a", 0.3668, 0.3355, 0.8237], ["H", "2a", 0.3977, 0.2197, 0.1681], ["H", "2a", 0.4156, 0.9498, 0.9073], ["H", "2a", 0.4035, 0.5351, 0.3032], ["H", "2a", 0.4683, 0.6618, 0.085], ["H", "2a", 0.4933, 0.0791, 0.3869], ["O", "2a", 0.1446, 0.4574, 0.9628], ["O", "2a", 0.267, 0.6151, 0.8302], ["N", "2a", 0.0744, 0.1148, 0.1081], ["S", "2a", 0.1075, 0.5458, 0.8434]], "relaxed_in": "r²SCAN+rVV10", "starting_structure": "a measured one from the Crystallography Open Database"}, "values": {"gap_slope_with_pressure_meV_per_GPa": -118, "gap_slope_with_log_volume_eV": 1.28, "least_direct_gap_slope_with_log_volume_eV": 0.95, "hydrostatic_bulk_modulus_GPa": 10.9}, "ground_state": {"method": "r²SCAN+rVV10", "program": "dft", "energy_above_hull_meV_per_atom": 207, "band_gap_eV": 4.04, "magnetic_order": "none"}, "notes_on_the_results": {"notes": ["With 2% less and more volume (steps of 0.02 in ln V), and the shape and atoms relaxed, the pressure changes by +0.24 and −0.20 GPa, which is a bulk modulus of 10.9 GPa. Each 1% of volume changes a by 0.46%, b by 0.43% and c by 0.12%, and the angles too.", "The r²SCAN+rVV10 gap changes by −26 meV when squeezed and by +25 meV when stretched, so dE/d ln V is 1.28 eV and dE/dP is −118.4 meV per GPa.", "The least direct gap changes by −19 meV when squeezed and by +19 meV when stretched, so its dE/d ln V is 0.95 eV and its dE/dP is −87.9 meV per GPa.", "A slope of under 1 eV in the volume is within the method's error, so even its sign is unsure."]}, "run_times": {"this_property": ["r²SCAN+rVV10 relaxation in a fixed cell, 9 runs (74 atoms, 60 k-points): from 77 s (1 step) to 4.4 min (11 steps) on 16 vCPUs, summing to 21 min.", "r²SCAN+rVV10 single point with band energies, 3 runs (74 atoms, 20 k-points, bands at 40 k-points): 50 to 67 s each on 16 vCPUs (Intel Xeon), summing to 3.1 min.", "Together these used 6.3 vCPU-hours."]}}